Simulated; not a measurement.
{"formula": "GdSI", "space_group": "Pmmn", "property": "orbital make-up of the electronic states", "method": {"name": "r²SCAN+rVV10, with Löwdin's projections of the states", "program": "our DFT code", "known_error": "In our tests on 61 crystals, our DFT code and VASP agreed within 0.05 eV on a centre and 1 point on a share nine times in ten, but another choice of orbitals often changes a share by 10 to 60% of itself, and typically moves a centre by 0.1 eV, or by 0.3 for an early metal's d and 0.7 for a metal's p."}, "notes": ["Our DFT code projects the states on free atoms' orbitals, made orthogonal by Löwdin's method, and our own script averages over energy, so counts and shares are approximate.", "A shell's centre is the mean energy of the middle 80% of its filled states, over all its element's atoms, and its marks are the means around their 10% and 90% points. Its count includes its share of the bonds, so a formally empty shell has one too.", "r²SCAN puts Gd's filled 4f states about 3 eV too high, and its empty ones too low.", "Energies are from the valence-band top, and states are counted down to −12 eV, or −17 for Gd 5d, S 3p and I 5p. A shell may have gaps between its marks, so its centre is a mean and needn't be a level. Weight in a distant band can pull a mark far out, and the centre too.", "The shares of the highest filled and the lowest empty state are means over any states that are degenerate with them. Those within 0.3 eV can differ, since a flatter band nearby can outweigh that state.", "The rest of the states lies in shells that aren't named, such as most elements' outer s, or in no orbital, as between the atoms. Most metals' empty p shells aren't projected on, so their neighbours' counts and shares take in part of that weight.", "The d shell of Gd is wide enough to take in part of the neighbours' states, so its weight in the filled states can be too high.", "These states are calculated without spin–orbit coupling, which would split Gd 4f and I 5p.", "The remaining notes are on the crystal's structure and ground state.", "The gap in r²SCAN+rVV10 is typically 20 to 30% too narrow, by our tests.", "With spin–orbit coupling a gap in r²SCAN+rVV10 is usually too narrow, so it needn't be nearer the real one than the gap without.", "r²SCAN+rVV10 can choose the wrong magnetic order, or give one to a crystal that really has none."], "values": {"filled_shells": {"Gd 5d": {"electrons_per_atom": 1.8, "centre_eV": null, "lower_mark_eV": null, "upper_mark_eV": -0.9}, "Gd 4f": {"electrons_per_atom": 7.1, "centre_eV": -4.11, "lower_mark_eV": -4.2, "upper_mark_eV": -4.1}, "S 3p": {"electrons_per_atom": 4.7, "centre_eV": -1.81, "lower_mark_eV": -3.0, "upper_mark_eV": -0.6}, "I 5p": {"electrons_per_atom": 5.3, "centre_eV": -1.13, "lower_mark_eV": -2.2, "upper_mark_eV": -0.4}}, "shares_within_0.3_eV_of_the_valence_band_top_percent": {"I 5p": 68, "S 3p": 24, "Gd 5d": 4, "Gd 4f": 2, "the rest": 1}, "shares_within_0.3_eV_of_the_conduction_band_bottom_percent": {"Gd 4f": 88, "Gd 5d": 9, "I 5p": 1, "S 3p": 1, "the rest": 2}, "shares_of_the_highest_filled_state_percent": {"I 5p": 73, "S 3p": 21, "Gd 4f": 3, "Gd 5d": 1, "the rest": 1}, "shares_of_the_lowest_empty_state_percent": {"Gd 4f": 56, "Gd 5d": 35, "S 3p": 3, "I 5p": 2, "the rest": 4}}, "structure": {"origin_choice": 2, "cell": {"a": 4.232, "b": 5.376, "c": 9.202}, "sites": [["Gd", "2a", 0.25, 0.25, 0.1248], ["S", "2b", 0.25, 0.75, 0.0688], ["I", "2b", 0.25, 0.75, 0.6346]], "relaxed_in": "r²SCAN+rVV10", "starting_structure": "a calculated one from the Materials Project"}, "ground_state": {"method": "r²SCAN+rVV10", "program": "our DFT code", "energy_above_hull_meV_per_atom": 14, "magnetic_order": "antiferromagnetic"}, "notes_on_the_results": {"notes": ["Part of Gd 5d lies far down, among the s bands, which pull its lower mark down to −11.2 eV, and can pull its centre too, which comes out at −2.90 eV, so neither is given as a value.", "The remaining notes are on the crystal's structure and ground state.", "The crystal lies 14 meV per atom above another structure of this formula, one built by analogy with a form of SmSI, in space group R-3m."]}, "run_times": {"this_property": ["Our DFT code, r²SCAN+rVV10 single point with density of states (12 atoms, 48 k-points, 486-point k-mesh for the density of states, spin-polarised): 66 s on 16 vCPUs (AMD EPYC)."]}}